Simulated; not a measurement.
{"formula": "La8PdPt5", "space_group": "I-4", "property": "Bader charges", "method": {"name": "r²SCAN, with Bader's analysis of the density", "program": "our DFT code", "known_error": "In our tests on over 100 crystals, our DFT code's and VASP's mean charges of an element differed by 0.01 e in the median, and by about 0.3 e at most, in perchlorates, where our DFT code's match a calculation with all the electrons."}, "notes": ["A Bader charge is not an oxidation state: in a salt it's usually smaller, and in an alloy it also counts how the atoms share the space.", "Our own script averages the atoms' charges, and gives any maximum of the density on a bond between two like atoms of a non-metal or metalloid to those atoms.", "Electrons between the atoms, as in an electride, count as an atom's unless the density has a maximum there.", "The values leave out spin–orbit coupling."], "values": {"mean_charges_e": {"La": 1.38, "Pd": -1.58, "Pt": -1.89}, "mean_basin_volumes_Å3": {"La": 23.4, "Pd": 31.3, "Pt": 33.1}}, "structure": {"cell": {"a": 9.173, "c": 9.129}, "sites": [["La", "8g", 0.0564, 0.3103, 0.9324], ["La", "8g", 0.0599, 0.1947, 0.3204], ["Pd", "2a", 0, 0, 0], ["Pt", "2c", 0, 0.5, 0.25], ["Pt", "8g", 0.1263, 0.2493, 0.6273]], "relaxed_in": "r²SCAN", "starting_structure": "a calculated one from the Alexandria database"}, "ground_state": {"method": "r²SCAN", "program": "our DFT code", "energy_above_hull_meV_per_atom": 16, "magnetic_order": "none"}, "run_times": {"this_property": ["Our DFT code, r²SCAN single point with Bader charges (14 atoms, 256 k-points): 25 s on 16 vCPUs (AMD EPYC)."]}}